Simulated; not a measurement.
{"formula": "AgPdF6", "space_group": "P-1", "property": "surface energy and band edges", "of": {"face": "(1 0 0)", "termination": "F, with 2 F at 1.02 Å beneath it as cut"}, "method": {"name": "r²SCAN on a slab, with HSE06 for the band edges that are marked so", "program": "dft", "known_error": "Magnets with a gap are untested, and on ten faces of other crystals ionisation energies were on average 0.8 eV too low in r²SCAN and 0.4 eV off in HSE06, and up to 1.7 and 1.1 too low."}, "notes": ["The slab was started in the crystal's magnetic order, and no other was tried at the face.", "The moments are sizes, for each element's outermost atoms, however deep those lie. Each is within a sphere whose radius is about 0.4 of its atom's shortest bond, so a change in that bond at the face changes the value by that alone.", "The cut breaks 7.4 Ag–F (2.38 Å) bonds per nm², for the two new faces together.", "The slab's atoms weren't shaken in DFT, so any distortion that orders the orbitals at the face may have been missed. In our tests with a U on six faces whose ions have a choice of orbitals, shaking lowered two surface energies, by 12 and 23%.", "The slab is bare and stoichiometric. A learned potential (PET-OMat) chose its cut and starting positions, from which r²SCAN relaxed it, with its middle held. A reconstruction may have been missed.", "The remaining notes are on the crystal's structure and ground state.", "A measured crystal that otherwise matches it is reported with a distortion to a lower symmetry, which the calculated one lacks.", "r²SCAN can choose the wrong magnetic order, or give one to a crystal that really has none."], "caution": "The crystal's structure or ground state is in some doubt; see the notes after the results.", "values": {"surface_energy_J_per_m2": 0.22, "ionisation_energy_eV": 8.92, "electron_affinity_eV": 8.45, "ionisation_energy_hse06_eV": 10.19, "electron_affinity_hse06_eV": 8.15, "tensile_surface_stress_averaged_over_directions_N_per_m": 0.5, "outer_atoms_move_out_from_slab_middle_A": {"F": -0.05}, "moment_within_spheres_of_topmost_atoms_μB": {"Ag": 0.53}, "their_moment_within_spheres_in_the_crystal_μB": {"Ag": 0.55}}, "structure": {"cell": {"a": 4.959, "b": 4.984, "c": 5.42, "alpha": 90.7, "beta": 113, "gamma": 117.7}, "sites": [["Ag", "1a", 0, 0, 0], ["Pd", "1g", 0, 0.5, 0.5], ["F", "2i", 0.157, 0.2617, 0.7302], ["F", "2i", 0.1753, 0.4327, 0.2604], ["F", "2i", 0.4261, 0.8679, 0.7263]], "relaxed_in": "r²SCAN", "starting_structure": "a calculated one from the Alexandria database", "slab": {"atoms": 48, "thickness_A": 23.6, "surface_cell": {"a": 4.98, "b": 5.42, "gamma": 89.3}}}, "ground_state": {"method": "r²SCAN", "program": "dft", "energy_above_hull_meV_per_atom": 5, "magnetic_order": "antiferromagnetic", "kind_of_order_is_decided_in_this_method": false}, "notes_on_the_results": {"notes": ["The remaining notes are on the crystal's structure and ground state.", "The crystal's relaxation began in space group R-3 with 8 atoms in the primitive cell, and didn't keep that symmetry.", "The crystal lies 5 meV per atom above another structure of this formula, one from the Materials Project in space group P-1 too but with its atoms arranged differently.", "The magnetic order is undecided, since the lowest states are too close to rank with confidence.", "Without a U, the gap in r²SCAN of a compound with moments on an open d shell can be several times too narrow."]}, "run_times": {"this_property": ["The learned potential PET-OMat, first guess at the structure, which DFT may not use (16 atoms): 9 s on 4 vCPUs (AMD EPYC).", "The learned potential PET-OMat, screening and relaxations of candidate slabs, 5 runs: from 9 s (at most 96 atoms) to 8.2 min (at most 96 atoms, 13 faces) on 16 vCPUs (AMD EPYC), summing to 22 min.", "r²SCAN relaxation in a fixed cell, 7 runs (spin-polarised, cell with vacuum): from 1.9 min (48 atoms, 25 k-points, 3 steps) to 17 min (112 atoms, 15 k-points, 4 steps) on 16 vCPUs (Intel Xeon), summing to 40 min.", "r²SCAN relaxation in a fixed cell (160 atoms, 15 k-points, spin-polarised, cell with vacuum, 9 steps): 20 min on 32 vCPUs (Intel Xeon).", "r²SCAN single point, 10 runs (spin-polarised): from 28 s (16 atoms, 180 k-points) to 8.2 min (48 atoms, 56 k-points, cell with vacuum) on 16 vCPUs (Intel Xeon), summing to 33 min.", "r²SCAN single point, 2 runs (32 k-points, spin-polarised, cell with vacuum): 15 min (112 atoms) and 18 min (160 atoms) on 32 vCPUs (Intel Xeon).", "r²SCAN single point with band energies, 3 runs (spin-polarised): from 18 s (16 atoms, 96 k-points, bands at 1 k-point) to 8.1 min (80 atoms, 56 k-points, bands at 20 k-points, cell with vacuum) on 16 vCPUs (Intel Xeon), summing to 14 min.", "r²SCAN single point with band energies (16 atoms, 36 k-points, bands at 1 k-point, spin-polarised): 20 s on 4 vCPUs (Intel Xeon).", "r²SCAN single point with band energies (160 atoms, 32 k-points, bands at 17 k-points, spin-polarised, cell with vacuum): 34 min on 32 vCPUs (Intel Xeon).", "HSE06 single point, 3 runs (spin-polarised): from 40 s (16 atoms, 36 k-points) to 7.3 min (48 atoms, 9 k-points, cell with vacuum) on 16 vCPUs (Intel Xeon), summing to 11 min.", "HSE06 single point (112 atoms, 6 k-points, spin-polarised, cell with vacuum): 21 min on 32 vCPUs (Intel Xeon).", "Together these used 90 vCPU-hours.", "These runs were for 3 cuts of its faces together."]}}